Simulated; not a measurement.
{"formula": "BaTi2O5", "space_group": "C2/m", "property": "phonon spectrum", "method": {"name": "harmonic phonons by finite displacements in r²SCAN", "program": "Our DFT code for the forces and phonopy 4.13 for the interpolation, with our own scripts for the force constants and sums", "known_error": "In our tests of r²SCAN, 11 of 136 crystals with a measured structure had an imaginary mode, and in 7 crystals whose lowest mode was at 20i to 73i cm⁻¹, VASP's lay within 9 cm⁻¹ of it."}, "notes": ["The force constants are from frozen waves at 14 distinct wavevectors, on a superlattice that is at least 15 Å across.", "The LO–TO splitting is from Born charges and ε∞ found by perturbation theory in our DFT code with r²SCAN.", "The optical frequencies at Γ are without the shift of the longitudinal modes.", "The zone's boundary is listed only where a wave doubles the cell.", "The dispersion's lines are in the reciprocal axes of the conventional cell, and run from Γ up to the wave that doubles the primitive cell. A point with * is interpolated, which is least sure for the lowest branches, and can make a real mode imaginary. At ζ = 0 the longitudinal modes have their shift for that direction.", "A negative frequency is an imaginary one.", "Wavevectors q are in the reciprocal axes of the conventional cell.", "The remaining notes are on the crystal's structure and ground state.", "A measured crystal that otherwise matches it is reported with a distortion to a lower symmetry, which the calculated one lacks.", "A real form can lie above another if it is made at high pressure or temperature. DFT can also misrank two forms, as r²SCAN puts rutile above anatase, and hcp Co above bcc.", "The gap in r²SCAN is typically 20 to 30% too narrow, by our tests."], "caution": "Some of these results are doubtful; see the notes after them.", "values": {"has_imaginary_modes": true, "most_imaginary_frequency_cm-1": -239, "most_imaginary_at": "Γ", "highest_frequency_cm-1": 894, "optical_frequencies_at_gamma_cm-1": [-239, -220, 61, 84, 89, 94, 98, 100, 110, 115, 128, 130, 147, 152, 155, 173, 173, 177, 199, 204, 210, 221, 221, 230, 233, 262, 268, 272, 278, 278, 291, 296, 306, 308, 312, 317, 326, 328, 328, 343, 349, 351, 358, 372, 385, 398, 409, 415, 422, 428, 440, 457, 458, 479, 484, 497, 525, 538, 544, 586, 593, 645, 655, 691, 700, 754, 785, 836, 888], "highest_longitudinal_frequency_at_gamma_cm-1": 889, "frequencies_at_zone_boundary_cm-1": {"q = (1, 0, 0)": [-238, -219, 40, 66, 72, 72, 73, 81, 91, 100, 105, 113, 122, 126, 146, 147, 159, 163, 166, 175, 184, 189, 205, 217, 217, 223, 234, 242, 258, 259, 268, 268, 274, 280, 294, 298, 309, 312, 316, 319, 330, 333, 335, 347, 367, 382, 387, 391, 409, 416, 422, 433, 457, 459, 462, 472, 474, 489, 516, 532, 544, 551, 593, 607, 651, 670, 700, 767, 792, 793, 849, 881], "q = (0, 0, 1/2)": [-238, -221, 59, 61, 71, 73, 78, 80, 94, 95, 100, 116, 116, 121, 143, 146, 150, 165, 174, 174, 199, 202, 209, 210, 221, 229, 236, 245, 270, 272, 275, 280, 287, 292, 294, 297, 306, 320, 324, 326, 332, 333, 334, 347, 355, 375, 376, 377, 386, 422, 428, 430, 431, 452, 459, 474, 478, 491, 496, 538, 544, 546, 593, 593, 656, 660, 720, 726, 747, 787, 884, 894], "q = (1, 0, 1/2)": [-237, -219, 67, 69, 73, 80, 84, 85, 94, 94, 98, 105, 110, 126, 139, 153, 159, 161, 165, 187, 187, 193, 195, 204, 213, 229, 232, 234, 238, 265, 270, 271, 271, 295, 296, 297, 305, 318, 320, 330, 333, 334, 341, 352, 355, 360, 389, 392, 406, 416, 419, 437, 450, 456, 456, 469, 478, 496, 516, 535, 545, 545, 593, 597, 635, 697, 720, 751, 771, 785, 868, 878], "q = (1/2, 1/2, 1/2)": [55, 78, 79, 82, 86, 88, 94, 121, 123, 126, 154, 158, 158, 166, 172, 178, 180, 192, 194, 212, 215, 226, 234, 242, 257, 258, 267, 270, 280, 294, 296, 300, 320, 324, 339, 343, 350, 362, 362, 373, 376, 385, 391, 398, 399, 408, 414, 418, 423, 427, 439, 440, 454, 457, 473, 478, 502, 504, 528, 537, 597, 599, 639, 639, 686, 690, 746, 746, 777, 795, 839, 841], "q = (1/2, 1/2, 0)": [57, 75, 82, 84, 85, 87, 96, 120, 121, 131, 152, 161, 163, 167, 169, 174, 184, 190, 206, 208, 209, 222, 228, 242, 253, 261, 268, 273, 275, 286, 293, 313, 326, 331, 339, 345, 349, 354, 364, 367, 381, 387, 390, 390, 395, 413, 414, 418, 424, 432, 437, 445, 447, 466, 472, 475, 488, 517, 525, 539, 597, 599, 639, 640, 685, 689, 743, 748, 780, 791, 840, 841]}, "dispersion_cm-1": {"(ζ, 0, 0)": {"ζ = 0": [-239, -220, 0, 0, 0, 69, 85, 89, 94, 98, 100, 112, 123, 128, 130, 152, 152, 167, 173, 177, 184, 199, 204, 210, 221, 221, 233, 236, 263, 268, 276, 278, 278, 291, 296, 308, 311, 317, 317, 326, 328, 343, 345, 351, 358, 372, 385, 396, 409, 415, 422, 428, 433, 440, 458, 479, 484, 491, 512, 525, 544, 554, 593, 622, 652, 655, 700, 753, 785, 803, 844, 888], "ζ = 1/2": [-238, -219, 33, 40, 60, 67, 83, 90, 90, 98, 100, 105, 125, 126, 140, 150, 155, 161, 167, 174, 188, 194, 210, 214, 220, 223, 229, 238, 262, 267, 268, 275, 276, 289, 292, 302, 311, 315, 316, 322, 329, 330, 341, 348, 366, 376, 388, 393, 406, 418, 419, 437, 440, 455, 457, 474, 478, 492, 516, 526, 544, 553, 593, 616, 645, 668, 700, 760, 786, 800, 846, 885], "ζ = 1": [-238, -219, 40, 66, 72, 72, 73, 81, 91, 100, 105, 113, 122, 126, 146, 147, 159, 163, 166, 175, 184, 189, 205, 217, 217, 223, 234, 242, 258, 259, 268, 268, 274, 280, 294, 298, 309, 312, 316, 319, 330, 333, 335, 347, 367, 382, 387, 391, 409, 416, 422, 433, 457, 459, 462, 472, 474, 489, 516, 532, 544, 551, 593, 607, 651, 670, 700, 767, 792, 793, 849, 881]}, "(0, ζ, 0)": {"ζ = 0": [-220, -30, 0, 0, 0, 61, 84, 89, 94, 98, 100, 110, 115, 128, 130, 147, 152, 155, 173, 177, 199, 204, 210, 221, 221, 230, 233, 234, 262, 268, 272, 278, 278, 296, 306, 308, 308, 311, 326, 327, 328, 343, 349, 351, 352, 358, 372, 398, 409, 415, 422, 428, 440, 448, 457, 479, 484, 497, 525, 538, 541, 586, 593, 645, 655, 691, 700, 737, 754, 785, 836, 888], "ζ = 1/2": [55, 77, 83, 83, 85, 86, 95, 120, 121, 131, 156, 157, 160, 166, 170, 175, 182, 194, 203, 208, 215, 219, 233, 242, 247, 263, 266, 269, 278, 282, 293, 322, 326, 332, 336, 345, 347, 360, 362, 365, 372, 379, 388, 399, 411, 412, 413, 420, 420, 428, 435, 445, 450, 466, 469, 474, 491, 516, 526, 538, 597, 599, 639, 640, 685, 689, 743, 748, 780, 791, 840, 841], "ζ = 1": [-238, -219, 40, 66, 72, 72, 73, 81, 91, 100, 105, 113, 122, 126, 146, 147, 159, 163, 166, 175, 184, 189, 205, 217, 217, 223, 234, 242, 258, 259, 268, 268, 274, 280, 294, 298, 309, 312, 316, 319, 330, 333, 335, 347, 367, 382, 387, 391, 409, 416, 422, 433, 457, 459, 462, 472, 474, 489, 516, 532, 544, 551, 593, 607, 651, 670, 700, 767, 792, 793, 849, 881]}, "(0, 0, ζ)": {"ζ = 0": [-239, -220, 0, 0, 0, 80, 89, 94, 94, 98, 100, 110, 128, 130, 146, 152, 155, 171, 173, 177, 199, 204, 208, 210, 221, 221, 233, 242, 268, 270, 278, 278, 285, 291, 296, 308, 311, 317, 318, 326, 328, 335, 343, 351, 357, 360, 372, 385, 400, 409, 415, 428, 440, 457, 458, 479, 479, 484, 497, 525, 544, 562, 593, 593, 655, 659, 700, 740, 757, 785, 888, 889], "ζ = 1/4*": [-238, -220, 34, 38, 47, 75, 87, 93, 95, 96, 99, 113, 122, 124, 146, 151, 152, 162, 173, 181, 199, 203, 207, 210, 221, 225, 234, 244, 269, 271, 276, 278, 287, 293, 294, 301, 309, 321, 322, 326, 330, 333, 337, 349, 356, 369, 375, 380, 392, 418, 420, 429, 437, 455, 458, 474, 479, 489, 497, 529, 544, 555, 593, 593, 657, 658, 707, 736, 752, 786, 885, 892], "ζ = 1/2": [-238, -221, 59, 61, 71, 73, 78, 80, 94, 95, 100, 116, 116, 121, 143, 146, 150, 165, 174, 174, 199, 202, 209, 210, 221, 229, 236, 245, 270, 272, 275, 280, 287, 292, 294, 297, 306, 320, 324, 326, 332, 333, 334, 347, 355, 375, 376, 377, 386, 422, 428, 430, 431, 452, 459, 474, 478, 491, 496, 538, 544, 546, 593, 593, 656, 660, 720, 726, 747, 787, 884, 894]}}, "density_of_states": {"bin_width_cm-1": 50, "percent_of_modes": [1, 9, 6, 10, 9, 10, 9, 9, 9, 7, 4, 3, 3, 2, 2, 4, 1, 2], "percent_imaginary": 0.8}, "mean_frequency_cm-1": null, "zero_point_energy_meV_per_atom": null, "vibrational_entropy_J_per_K_mol_atoms": null, "isochoric_heat_capacity_J_per_K_mol_atoms": null}, "measured": ["Measured on BaTi2O5 (C2): highest zone-centre phonon 881.5 cm⁻¹ (confocal Raman)."], "structure": {"cell": {"a": 16.938, "b": 3.885, "c": 9.525, "beta": 103.04}, "sites": [["Ba", "2a", 0, 0, 0], ["Ba", "4i", 0.1311, 0, 0.4843], ["Ti", "4i", 0.2945, 0, 0.1267], ["Ti", "4i", 0.3331, 0, 0.8031], ["Ti", "4i", 0.4617, 0, 0.2907], ["O", "2d", 0, 0.5, 0.5], ["O", "4i", 0.0344, 0, 0.7085], ["O", "4i", 0.1756, 0, 0.1619], ["O", "4i", 0.2353, 0, 0.8996], ["O", "4i", 0.2887, 0, 0.6221], ["O", "4i", 0.3479, 0, 0.3133], ["O", "4i", 0.3923, 0, 0.0747], ["O", "4i", 0.4417, 0, 0.7882]], "relaxed_in": "r²SCAN", "starting_structure": "a calculated one from the Materials Project"}, "ground_state": {"method": "r²SCAN", "program": "our DFT code", "energy_above_hull_meV_per_atom": 8, "magnetic_order": "none"}, "notes_on_the_results": {"notes": ["There are imaginary modes at 6 of the 14 wavevectors that were calculated. The lowest calculated mode is 239i cm⁻¹ at Γ. It has 63% of its kinetic energy on Ti and 37% on O, and moves the atoms mostly along b. So the crystal would distort at 0 K, unless zero-point motion prevents it. Heat can make such a structure stable, which harmonic phonons can't show.", "The sums over the modes don't count as values, since they need every mode to be real. With every imaginary mode, which is 0.8% of all, taken as a real one of the same size, the sums over the zone give a mean frequency of 351 cm⁻¹, a zero-point energy of 65.2 meV per atom, and at 298 K an entropy of 20.2 and a heat capacity of 19.3 J/(K·mol of atoms). The lowest gap in the spectrum runs from 804 to 836 cm⁻¹.", "The remaining notes are on the crystal's structure and ground state.", "Another structure of this formula, one from the Materials Project in space group Pnma, lies 6 meV per atom below the crystal."]}, "run_times": {"this_property": ["Our DFT code, r²SCAN single point, 431 runs: from 13 s (24 atoms, 96 k-points) to 1.7 min (96 atoms, 24 k-points) on 16 vCPUs (AMD EPYC), summing to 7.0 h.", "Our DFT code, r²SCAN DFPT permittivity and Born charges with their ground state (24 atoms, 60 k-points, further k-points of its own for the field's response): 45 s on 16 vCPUs (AMD EPYC).", "phonopy, phonon spectrum and thermal properties from given force constants (24 atoms): 12 s on 4 vCPUs (AMD EPYC).", "phonopy, phonon density of states from given force constants (24 atoms): 7 s on 4 vCPUs (AMD EPYC).", "phonopy, phonon dispersion from given force constants (24 atoms): 2 s on 4 vCPUs (AMD EPYC).", "Together these used 113 vCPU-hours."]}}